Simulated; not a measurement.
{"formula": "YInO3", "space_group": "P6_3/mmc", "property": "phonon spectrum", "method": {"name": "harmonic phonons by finite displacements in r²SCAN", "program": "Our DFT code for the forces and phonopy 4.13 for the interpolation, with our own scripts for the force constants and sums", "known_error": "In our tests of r²SCAN, 11 of 136 crystals with a measured structure had an imaginary mode, and in 7 crystals whose lowest mode was at 20i to 73i cm⁻¹, VASP's lay within 9 cm⁻¹ of it."}, "notes": ["The force constants are from frozen waves at 8 distinct wavevectors, on a superlattice that is at least 14 Å across.", "The LO–TO splitting is from Born charges and ε∞ found by perturbation theory in our DFT code with r²SCAN.", "The zone's boundary is listed only where a wave doubles the cell.", "The dispersion's lines are in the reciprocal axes of the conventional cell, and run from Γ up to the wave that doubles the primitive cell. A point with * is interpolated, which is least sure for the lowest branches, and can make a real mode imaginary. At ζ = 0 the longitudinal modes have their shift for that direction. A mode with * that lies below the lowest calculated one may be the interpolation's own error.", "A negative frequency is an imaginary one.", "Wavevectors q are in the reciprocal axes of the conventional cell.", "The remaining notes are on the crystal's structure and ground state.", "The gap in r²SCAN is typically 20 to 30% too narrow, by our tests."], "caution": "Some of these results are doubtful; see the notes after them.", "structure": {"cell": {"a": 3.639, "c": 12.33}, "sites": [["Y", "2a", 0, 0, 0], ["In", "2c", "1/3", "2/3", 0.25], ["O", "2b", 0, 0, 0.25], ["O", "4f", "1/3", "2/3", 0.0789]], "relaxed_in": "r²SCAN", "starting_structure": "a calculated one from the Alexandria database"}, "values": {"has_imaginary_modes": true, "most_imaginary_frequency_cm-1": -122, "most_imaginary_at": "q = (1/4, 1/4, 0)", "highest_frequency_cm-1": 633, "optical_frequencies_at_gamma_cm-1": [-33, 80, 80, 83, 83, 110, 110, 131, 162, 287, 296, 296, 297, 297, 311, 383, 383, 386, 386, 498, 524, 524, 524, 524, 603, 604, 633], "frequencies_at_zone_boundary_cm-1": {"M": [-115, 98, 100, 104, 107, 143, 149, 153, 185, 188, 231, 233, 265, 292, 315, 333, 341, 344, 351, 354, 419, 454, 477, 502, 532, 534, 534, 547, 615, 616], "L": [-75, -75, 101, 101, 143, 143, 151, 151, 181, 181, 233, 233, 280, 280, 333, 333, 336, 336, 349, 349, 438, 438, 489, 489, 534, 534, 541, 541, 615, 615], "A": [45, 45, 45, 45, 79, 79, 103, 103, 103, 103, 187, 187, 297, 297, 297, 297, 317, 317, 384, 384, 384, 384, 524, 524, 524, 524, 603, 603, 631, 631]}, "dispersion_cm-1": {"(ζ, 0, 0)": {"ζ = 0": [-33, 0, 0, 0, 80, 80, 83, 83, 110, 110, 131, 162, 287, 296, 297, 297, 311, 383, 383, 386, 386, 439, 498, 524, 524, 524, 603, 604, 626, 633], "ζ = 1/4": [-78, 61, 72, 94, 107, 114, 123, 133, 160, 175, 189, 200, 222, 266, 308, 314, 333, 355, 368, 375, 429, 435, 463, 511, 529, 529, 563, 597, 624, 627], "ζ = 1/2": [-115, 98, 100, 104, 107, 143, 149, 153, 185, 188, 231, 233, 265, 292, 315, 333, 341, 344, 351, 354, 419, 454, 477, 502, 532, 534, 534, 547, 615, 616]}, "(ζ, ζ, 0)": {"ζ = 0": [-33, 0, 0, 0, 80, 80, 83, 83, 110, 110, 131, 162, 287, 296, 297, 297, 311, 383, 383, 386, 386, 439, 498, 524, 524, 524, 603, 604, 626, 633], "ζ = 1/3*": [-136, 92, 145, 145, 145, 147, 147, 177, 221, 221, 225, 227, 240, 240, 325, 334, 334, 340, 362, 362, 438, 438, 486, 489, 525, 525, 554, 554, 610, 610], "ζ = 1/2": [-115, 98, 100, 104, 107, 143, 149, 153, 185, 188, 231, 233, 265, 292, 315, 333, 341, 344, 351, 354, 419, 454, 477, 502, 532, 534, 534, 547, 615, 616]}, "(0, 0, ζ)": {"ζ = 0": [0, 0, 0, 80, 80, 83, 83, 110, 110, 131, 162, 198, 296, 296, 297, 297, 311, 322, 383, 383, 386, 386, 524, 524, 524, 524, 603, 604, 629, 633], "ζ = 1/4*": [23, 23, 40, 65, 65, 94, 94, 108, 108, 112, 174, 195, 297, 297, 297, 297, 313, 321, 383, 383, 385, 385, 524, 524, 524, 524, 603, 604, 629, 633], "ζ = 1/2": [45, 45, 45, 45, 79, 79, 103, 103, 103, 103, 187, 187, 297, 297, 297, 297, 317, 317, 384, 384, 384, 384, 524, 524, 524, 524, 603, 603, 631, 631]}}, "density_of_states": {"bin_width_cm-1": 40, "percent_of_modes": [1, 3, 9, 10, 7, 8, 5, 4, 12, 5, 5, 4, 4, 10, 2, 7], "percent_imaginary": 3.6}, "mean_frequency_cm-1": null, "zero_point_energy_meV_per_atom": null, "vibrational_entropy_J_per_K_mol_atoms": null, "isochoric_heat_capacity_J_per_K_mol_atoms": null}, "measured": ["Measured on YInO3 (P63cm): highest zone-centre phonon 611 cm⁻¹ (powder, 295 K, Raman)."], "ground_state": {"method": "r²SCAN", "program": "our DFT code", "energy_above_hull_meV_per_atom": 26, "magnetic_order": "none"}, "notes_on_the_results": {"notes": ["There are imaginary modes at 6 of the 8 wavevectors that were calculated. The lowest calculated mode is 122i cm⁻¹ at q = (1/4, 1/4, 0). It has 52% of its kinetic energy on O and 48% on Y, and moves the atoms mostly along c. O moves furthest. So the crystal would distort at 0 K, unless zero-point motion prevents it. Heat can make such a structure stable, which harmonic phonons can't show.", "The optical frequencies at Γ are without the shift of the longitudinal modes, which takes none above the highest.", "The sums over the modes don't count as values, since they need every mode to be real. With every imaginary mode, which is 3.6% of all, taken as a real one of the same size, the sums over the zone give a mean frequency of 316 cm⁻¹, a zero-point energy of 58.8 meV per atom, and at 298 K an entropy of 22.2 and a heat capacity of 20.0 J/(K·mol of atoms).", "The remaining notes are on the crystal's structure and ground state.", "Another structure of this formula, a measured one (COD 4031663) in space group P6_3cm, lies 22 meV per atom below the crystal."]}, "run_times": {"this_property": ["Our DFT code, r²SCAN single point (10 atoms, 256 k-points): 9 s on 4 vCPUs (AMD EPYC).", "Our DFT code, r²SCAN single point, 41 runs: from 9 s (10 atoms, 256 k-points) to 74 s (40 atoms, 64 k-points) on 16 vCPUs (AMD EPYC), summing to 22 min.", "Our DFT code, r²SCAN DFPT permittivity and Born charges with their ground state (10 atoms, 192 k-points, further k-points of its own for the field's response): 10 s on 16 vCPUs (AMD EPYC).", "phonopy, phonon spectrum and thermal properties from given force constants (10 atoms): 3 s on 4 vCPUs (Intel Xeon).", "phonopy, phonon density of states from given force constants (10 atoms): 2 s on 4 vCPUs (Intel Xeon).", "phonopy, phonon dispersion from given force constants (10 atoms): 1 s on 4 vCPUs (Intel Xeon).", "Together these used 5.9 vCPU-hours."]}}